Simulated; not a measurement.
{"formula": "PtAu2Zn2", "space_group": "Cmmm", "property": "optical response and colour of a metal", "method": {"name": "r²SCAN", "program": "dft", "known_error": "In our tests on 21 metals, its reflectance near 633 nm missed the measured one by 4 percentage points in the median, but by 19 to 28 in copper, TiN and AuAl₂, and in an earlier test by 38 in VN."}, "notes": ["The spectrum is that of independent particles, without local fields or spin–orbit coupling. The free electrons' damping isn't calculated, but taken as 0.1 eV. The transitions between bands are smeared by 0.1 eV, and their lifetimes, which would smooth peaks and dips, are left out.", "A reflectance is a flat surface's at normal incidence, and the colour is that of its mirror reflection in daylight. They and ε are means over polarisations. The film is free-standing and has that mean ε, and the sunlight is AM1.5G. The sphere is far smaller than the wavelength, and a value for a range is a mean over photon energy.", "r²SCAN puts the filled d bands of Au too high, so any transitions from them begin too low, in a true metal by some tenths of an eV.", "The lowest plasmon is taken as the first energy at which ε₁ rises through zero with an ε₂ under 2, or under 5 if that zero is sharp."], "values": {"unscreened_plasma_energy_of_free_electrons_eV": 7.31, "least_unscreened_plasma_energy_over_polarisations_eV": 6.71, "polarisation_of_plasmon_and_onset": "along a", "lowest_plasmon_eV": null, "interband_onset_eV": null, "reflectance_percent": {"450 nm": 51, "550 nm": 60, "633 nm": 67, "650 nm": 68}, "permittivity_at_633_nm": {"ε1": -9.9, "ε2": 13}, "interband_ε2": {"0.5 eV": 36, "0.75 eV": 19, "1 eV": 24, "1.25 eV": 23, "1.5 eV": 18, "2 eV": 12, "3 eV": 11, "5 eV": 6.0}, "plasmonic_quality_−ε1/ε2_at_633_nm": 0.75, "colour_CIELAB": {"L*": 82, "a*": 1, "b*": 9, "C*": 9}, "sunlight_absorbed_by_an_opaque_piece_percent": 31, "daylight_through_a_10_nm_film_percent": 33, "width_of_hyperbolic_range_eV": 0.0, "absorption_of_a_small_sphere_in_water_um2_per_um3": {"400 to 700 nm": 22, "700 to 1350 nm": 4.2}, "mean_interband_ε2_from_800_to_2500_nm": 22}, "structure": {"cell": {"a": 3.528, "b": 15.833, "c": 2.836}, "sites": [["Pt", "2a", 0, 0, 0], ["Au", "4i", 0, 0.1822, 0], ["Zn", "4j", 0, 0.4112, 0.5]], "relaxed_in": "r²SCAN", "starting_structure": "a calculated one from the Alexandria database"}, "ground_state": {"method": "r²SCAN", "program": "dft", "energy_above_hull_meV_per_atom": 22, "magnetic_order": "none"}, "notes_on_the_results": {"notes": ["The free electrons' plasma energy is 7.31 eV (8.2 along a, 6.7 along b and 6.9 along c). The plasmon is given for light polarised along a, where the crystal conducts best. That polarisation's ε₁ first rises through zero at 5.38 eV, but with an ε₂ of 5.7 that is too damped to count as a plasmon. That polarisation has no plasmon up to 24 eV.", "For light polarised along a, the ε₂ of the transitions between bands is already over 1 at 0.3 eV, the lowest energy that is looked at, so no onset is given.", "At 633 nm, by axis, ε is −15 + 8.3i along a, −7.8 + 17i along b and −6.3 + 14i along c. Depending on the polarisation, it reflects 80% along a, 62% along b and 59% along c, a contrast of 21 points.", "The absorption of a small sphere of it in water has no strong, clear peak between 0.5 and 5 eV, but rises to 79 μm² per μm³ by 5 eV. The sphere's plasmon needs ε₁ near −3.5 and a small ε₂.", "From 2.82 eV to 3.35 eV, ε₁ is negative for one polarisation and positive for another, and that is the widest of several such stretches. But to count as hyperbolic it has to be larger in size than ε₂ in both, and no such range is 0.05 eV wide. Within that stretch it comes nearest at 3.20 eV, where ε is −1.3 + 8.1i along a, −5.4 + 11i along b and 2.1 + 13i along c."]}, "run_times": {"this_property": ["r²SCAN single point with independent-particle optics (5 atoms, 704 k-points, 352-point k-mesh for the optics, 72 bands, k·p interpolation between the k-points): 61 s on 4 vCPUs (AMD EPYC)."]}}